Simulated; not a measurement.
{"formula": "Fr2CuInCl6", "space_group": "Fm-3m", "property": "orbital make-up of the electronic states", "method": {"name": "r²SCAN+rVV10, with Löwdin's projections of the states", "program": "our DFT code", "known_error": "In our tests on 61 crystals, our DFT code and VASP agreed within 0.05 eV on a centre and 1 point on a share nine times in ten, but another choice of orbitals often changes a share by 10 to 60% of itself, and typically moves a centre by 0.1 eV, or by 0.3 for an early metal's d and 0.7 for a metal's p."}, "notes": ["Our DFT code projects the states on free atoms' orbitals, made orthogonal by Löwdin's method, and our own script averages over energy, so counts and shares are approximate.", "A shell's centre is the mean energy of the middle 80% of its filled states, over all its element's atoms, and its marks are the means around their 10% and 90% points. Its count includes its share of the bonds, so a formally empty shell has one too.", "Energies are from the valence-band top, and states are counted down to −12 eV, or −17 for In 5s, In 5p and Cl 3p. A shell may have gaps between its marks, so its centre is a mean and needn't be a level. Weight in a distant band can pull a mark far out, and the centre too.", "The shares of the highest filled and the lowest empty state are means over any states that are degenerate with them. Those within 0.3 eV can differ, since a flatter band nearby can outweigh that state.", "These states are calculated without spin–orbit coupling, which would split In 5p.", "The remaining notes are on the crystal's structure and ground state.", "Nearly all the compounds of Fr from which the hull is built are copies of like elements' compounds, so a missing competing phase is likelier than usual.", "r²SCAN binds monovalent Cu in halides too weakly against divalent Cu and the metal, by 0.3 to 0.5 eV for each Cu atom in our tests against measurement. So it makes the real CuCl, CuBr and CuI unstable, and halides with less Cu too stable.", "r²SCAN+rVV10 puts Cu's and Ag's filled d levels too high, so such a compound's gap is typically 1 to 2 eV too narrow, and can close."], "caution": "Some of these results are doubtful; see the notes after them.", "values": {"filled_shells": {"Cu 3d": {"electrons_per_atom": 9.8, "centre_eV": -0.7, "lower_mark_eV": -2.2, "upper_mark_eV": -0.2}, "In 5s": {"electrons_per_atom": 0.9, "centre_eV": -7.37, "lower_mark_eV": -16.0, "upper_mark_eV": -2.2}, "In 5p": {"electrons_per_atom": 1.4, "centre_eV": null, "lower_mark_eV": null, "upper_mark_eV": -3.5}, "Cl 3p": {"electrons_per_atom": 5.6, "centre_eV": -3.3, "lower_mark_eV": -5.5, "upper_mark_eV": -2.3}}, "shares_within_0.3_eV_of_the_valence_band_top_percent": {"Cu 3d": 78, "Cl 3p": 17, "In 5p": 1, "the rest": 3}, "shares_within_0.3_eV_of_the_conduction_band_bottom_percent": {"In 5s": 45, "Cl 3p": 13, "Cu 3d": 2, "the rest": 40}, "shares_of_the_highest_filled_state_percent": {"Cu 3d": 75, "Cl 3p": 23, "the rest": 2}, "shares_of_the_lowest_empty_state_percent": {"In 5s": 47, "Cl 3p": 9, "the rest": 44}}, "structure": {"cell": {"a": 10.215}, "sites": [["Fr", "8c", 0.25, 0.25, 0.25], ["Cu", "4a", 0, 0, 0], ["In", "4b", 0.5, 0.5, 0.5], ["Cl", "24e", 0.2486, 0, 0]], "relaxed_in": "r²SCAN+rVV10", "starting_structure": "a guess, made by putting other elements into another crystal's structure, with its cell estimated from like compounds, by learned potentials and a fit to DFT's volumes"}, "ground_state": {"method": "r²SCAN+rVV10", "program": "our DFT code", "energy_above_hull_meV_per_atom": 22, "magnetic_order": "none"}, "notes_on_the_results": {"notes": ["Part of In 5p lies far down, among the s bands, which pull its lower mark down to −15.7 eV, and can pull its centre too, which comes out at −8.96 eV, so neither is given as a value.", "The rest of the states lies in shells that aren't named, such as most elements' outer s, or in no orbital, as between the atoms. At the conduction-band bottom it is so large that the named shells are a poor description. Most metals' empty p shells aren't projected on, so their neighbours' counts and shares take in part of that weight."]}, "run_times": {"this_property": ["Our DFT code, r²SCAN+rVV10 single point with density of states (10 atoms, 6×6×6 k-mesh, 10×10×10 k-mesh for the density of states): 45 s on 16 vCPUs (Intel Xeon)."]}}